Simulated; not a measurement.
{"subject": "Diffusion of one Co adatom on Co(0001) with Mo in a quarter of its top layer", "series": ["Adatoms on Co(0001) with Mo in a quarter of its top layer, in which the adatom changes", "Co adatoms on Co(0001), with a solute in a quarter of its top layer, in which the solute changes"], "substrate": "The cell has Co₆₀Mo₄ and one adatom, in 10.06 × 10.06 Å at 60°, and is 22.0 Å high. It was cut from the hcp crystal (a = 2.516 Å in RPBE, and r²SCAN+rVV10's c/a of 1.626), with close-packed rows along x, and its lowest 32 atoms are held. The added element's arrangement is a chosen model, p(2×2), and wasn't compared with others, such as mixed, clustered or misfitted ones. In RPBE the slab's moments of over 0.3 μB are of both signs. The clean slab was relaxed in each semilocal method, also from one random shake, which found nothing lower by over 0.02 eV. No other reconstruction was tried, whatever the real face does.", "method": {"RPBE": "Plane-wave PAW in the DFT code, with a cutoff of 420 eV (the middle of a smooth one), 3 × 3 k-points centred on Γ, Gaussian smearing of 0.15 eV extrapolated to zero, and a dipole correction. Spin is collinear, with a free moment. Each site and saddle is converged to 0.03 eV/Å on DFT's own forces, and each saddle's DFT curvature along its path is negative or nearly zero, unless a doubt says otherwise. Forces had an SCF tolerance of 1e-6 eV an atom, which is looser than the default. Each energy had the default, and the program's search for lower electronic states. In a magnetic slab that search keeps the order of the slab's moments.", "r²SCAN+rVV10": "Converged in the same way at its own lattice constant (-2.1%), with a cutoff of 510 eV. Its points began at RPBE's, and it had no search of its own for other sites or paths.", "search": "The learned potential PET-OMat-S v1.0.0, corrected to this case's 16 RPBE points, proposed the structures. From 10 unlike places it found 2 sites and traced 1 path between sites, and 5 exchanges with one surface atom, of which DFT followed the lowest if it came within about 0.6 eV of the hops. Every energy here is DFT's, but which sites a saddle joins, and the stability of each point in other directions, rest on that corrected potential. An exchange that DFT didn't follow can still end far below the adatom's lowest site.", "left_out": "The energies have no zero-point or thermal part, and no spin–orbit coupling. The cell is neutral, and the surface has no defects but those named."}, "known_errors": ["No measurement on a strained, capped, alloyed or partly covered metal was compared. Against 87 measured barriers on flat faces, mostly of metals, r²SCAN+rVV10's median error is 26% (0.08 eV), more often too high than too low, which misses our mark of 20%. Between cases that share an adatom or a substrate and differ by over 0.1 eV, it has the right order in 169 of 186 pairs, with a mean error of 47% of the mean difference. The measurements have errors too, and those of different laboratories sometimes differ severalfold. On the 67 that all three have, the median errors are 25% in r²SCAN+rVV10, 26% in PBEsol and 19% in RPBE.", "Against 26 measured adsorption energies of metal atoms, nearly all on metals, r²SCAN+rVV10's median error is 26% (0.53 eV; always guessing the measured median gives 15%), and it binds too strongly in 21. That misses our mark of 10%.", "A harder search from other starts, begun on another potential, was made for 24 random cases of this sort. It changed none of 31 barriers by over 0.03 eV, and 2 more had a value in only one of the searches. Rearranged structures are only met by chance, and it met one over 0.1 eV below the usual search's lowest in 1 of those cases. In one its lowest site was 1.6 eV (20%) higher.", "In 15 random cases on flat metals, two more layers with a finer k-mesh and more vacuum changed barriers by a mean of 0.01 eV (2% of their mean size) and at most 0.03 eV, and adsorption energies by a mean of 0.04 eV (1% or less of their mean size) and at most 0.14 eV. In 1 case the larger cell gave no barrier. In one more the two cells' lowest sites were unlike structures, 2.8 eV apart.", "In 11 random cases on flat metals, a wider cell changed barriers by a mean of 0.01 eV (3% of their mean size) and at most 0.07 eV, and adsorption energies by a mean of 0.04 eV (1% of their mean size) and at most 0.11 eV. In one more the two cells' lowest sites were unlike structures, 1.1 eV apart."], "meanings": "An adsorption energy is from the clean slab and the free atom, and is negative where the atom binds. A barrier for hopping is the highest saddle on the lowest route that was found from the adatom's lowest site to a copy of it, less that site's energy. A structure counts as rearranged, and not as a site, if an atom of the slab has left its place, or if the adatom lies over 2 Å below where it would touch the slab from above (by covalent radii).", "energies_eV": {"barrier for hopping, in the easiest direction": {"RPBE": 0.472, "r²SCAN+rVV10": 0.531}, "adsorption energy": {"RPBE": -3.66, "r²SCAN+rVV10": -4.135}}, "rates_per_second": {"about": "At 25, 100, 250 and 400 °C, for crossing one copy of that saddle from the site that its barrier counts from, by transition-state theory with no tunnelling or recrossing. Every method takes RPBE's prefactors, which treat the adatom alone, on a held slab, as a quantum harmonic oscillator. The prefactors haven't been checked against measurements, and an error of 0.1 eV in a barrier changes a rate 49-fold at 25 °C and 5.6-fold at 400 °C.", "hopping, in the easiest direction": {"prefactor": "3.4e12, 3.3e12, 3.3e12, 3.3e12 (from vibrations of 3.4, 3.4 and 6.7 THz at the site, and 3.6 and 6.5 THz across the saddle)", "RPBE": "3.5e4, 1.4e6, 9.4e7, 9.7e8", "r²SCAN+rVV10": "3.5e3, 2.2e5, 2.5e7, 3.5e8"}}, "routes_in_RPBE": {"barrier for hopping, in the easiest direction": "Routes of this height span the whole plane. On the corrected potential one of them has 2 moves, of 2.9 and 2.9 Å, and advances by (-2.5, 4.3) Å."}, "sites_and_saddles_in_RPBE": {"lowest site": {"place": "an hcp hollow (above an atom of the second layer)", "nearest_neighbours_A": "3 Co at 2.28", "height_over_the_clean_slab's_outermost_atom_A": 1.67, "most_displaced_atom_of_the_slab": "Co, by 0.07 Å", "adatom's_Bader_charge_e": 0.08, "adatom's_Hirshfeld_moment_muB_along_the_top_layer's": 2.18, "change_in_the_work_function_eV": -0.48, "atoms_around_the_adatom_A": "Co 0.00 0.00 0.00; Co 1.31 -0.76 -1.70; Co -1.31 -0.76 -1.70; Co 0.00 1.52 -1.70; Mo 2.52 1.45 -1.66; Mo -2.52 1.45 -1.66; Mo 0.00 -2.91 -1.66; Co 0.00 0.00 -3.69"}, "saddle of the hop": {"energy_over_the_lowest_site_eV": 0.472, "place": "0.2 Å from a bridge", "nearest_neighbours_A": "1 Co at 2.20, 1 Mo at 2.37", "height_over_the_clean_slab's_outermost_atom_A": 1.77, "most_displaced_atom_of_the_slab": "Co, by 0.12 Å", "adatom's_Bader_charge_e": 0.01, "adatom's_Hirshfeld_moment_muB_along_the_top_layer's": 1.8, "change_in_the_work_function_eV": -0.48, "adatom's_rough_share_of_the_motion_along_the_path": 0.95, "atoms_around_the_adatom_A": "Co 0.00 0.00 0.00; Co -0.68 0.91 -1.88; Mo 0.68 -1.41 -1.78; Co 1.86 0.83 -1.71; Co -1.86 -1.31 -1.73; Co 0.64 3.03 -1.82; Co -3.16 0.85 -1.82; Co 3.16 -1.34 -1.82; Co -0.64 -0.62 -3.82; Mo -1.89 3.03 -1.79; Co -0.63 -3.53 -1.82; Co 0.65 1.57 -3.81"}, "other site 1": {"energy_over_the_lowest_site_eV": 0.164, "place": "an fcc hollow (above no atom of the second layer)", "nearest_neighbours_A": "3 Co at 2.30", "height_over_the_clean_slab's_outermost_atom_A": 1.72, "most_displaced_atom_of_the_slab": "Co, by 0.06 Å", "adatom's_Bader_charge_e": 0.09, "adatom's_Hirshfeld_moment_muB_along_the_top_layer's": 2.22, "change_in_the_work_function_eV": -0.5, "atoms_around_the_adatom_A": "Co 0.00 0.00 0.00; Co 0.00 -1.50 -1.74; Co -1.30 0.75 -1.74; Co 1.30 0.75 -1.74; Mo -2.52 -1.45 -1.71; Mo 0.00 2.91 -1.71; Mo 2.52 -1.45 -1.71; Co 1.25 -0.72 -3.77; Co -1.25 -0.72 -3.77; Co 0.00 1.45 -3.77"}}, "clean_surface": {"work_function_eV": {"RPBE": 4.81, "r²SCAN+rVV10": 5.06}, "top_layer's_d_band_centre_from_the_Fermi_level_eV": {"RPBE": {"Co": -1.35, "Mo": -0.69}}, "largest_Hirshfeld_moment_of_an_atom_muB": {"RPBE": 1.79, "r²SCAN+rVV10": 1.87}}, "free_atom": {"moment_muB": {"RPBE": 3.0, "r²SCAN+rVV10": 3.0}}, "run_times": ["r²SCAN+rVV10 relaxation of a bulk metal in the DFT code (2 atoms): 14 s on 8 vCPUs (AMD EPYC).", "r²SCAN+rVV10 relaxation of a clean slab (64 atoms): 303 s on 16 vCPUs (AMD EPYC).", "RPBE relaxation of a bulk metal in the DFT code (2 atoms): 13 s on 8 vCPUs (AMD EPYC).", "RPBE relaxation of a clean slab, 2 runs (64 atoms): 108 to 215 s each on 16 vCPUs (AMD EPYC, Intel Xeon).", "search for sites and paths on the learned potential PET-OMat-S v1.0.0 (65 atoms): 175 s on 8 vCPUs (AMD EPYC).", "RPBE single points that steer the search in the DFT code, 3 runs (65 atoms): 12 to 14 s each on one H100.", "search for sites and paths on the learned potential PET-OMat-S v1.0.0, corrected to the DFT points so far, 3 runs (65 atoms): 86 to 165 s each on 8 vCPUs (AMD EPYC).", "RPBE points that settle a minimum, and its search for lower states, in the DFT code, 3 runs (65 atoms): 28 to 42 s each on one H100.", "RPBE points that settle a saddle, and its search for lower states, in the DFT code (65 atoms): 33 s on one H100.", "RPBE single point of a clean slab, with the search for lower states, in the DFT code (64 atoms): 379 s on 16 vCPUs (Intel Xeon Platinum 8488C).", "RPBE states of a free atom in the DFT code (1 atoms): 30 s on 8 vCPUs (AMD EPYC).", "RPBE single points for the adatom's vibrations in the DFT code, 2 runs (65 atoms): 27 to 37 s each on one H100.", "r²SCAN+rVV10 single point of a clean slab, with the search for lower states, in the DFT code (64 atoms): 277 s on 16 vCPUs (AMD EPYC 9R45).", "r²SCAN+rVV10 states of a free atom in the DFT code (1 atoms): 152 s on 8 vCPUs (AMD EPYC).", "r²SCAN+rVV10 points that settle a minimum, and its search for lower states, in the DFT code, 2 runs (65 atoms): 33 to 58 s each on one H100.", "r²SCAN+rVV10 points that settle a saddle, and its search for lower states, in the DFT code (65 atoms): 72 s on one H100."]}